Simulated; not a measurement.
{"material": "amorphous Zr₀.₆Sm₀.₄O₁.₈ on 4H-SiC", "family": "amorphous insulators on GaN and silicon carbide", "design": {"channel": "4H-SiC", "host": "Zr", "guest": "Sm", "share": 0.4, "nitrogen": 0}, "what": "one cell of amorphous Zr₀.₆Sm₀.₄O₁.₈", "formula": "Sm14Zr21O63", "method": "Quenched from the melt with the learned potential PET-MAD, which also gave the vibrations, and relaxed with its cell in r²SCAN (our DFT code). The gap with vibrations is from one snapshot, so its difference from the gap at rest is noisy. A gap is at Γ. It passes over one filled level for every 20 anions, and up to as many empty ones that are spread over fewer than ten atoms. The optical permittivity is from r²SCAN in VASP.", "check_against_measurements": {"summary": "Barriers for holes were compared with 18 photoemission values from three groups, mostly of simple oxides on GaN. A change of insulator within one group's values was 0.63 eV off, against 1.03 eV for predicting no change, but among the metal oxides alone it was hardly better than predicting no change. Barriers for electrons failed the same check (1.6 eV off, no better than no change), and oxynitrides, the interface's own dipole and the other properties are unchecked.", "properties": {"barrier for holes": {"bar": "missed, with an error in a change of 0.63 eV, where 0.5 was allowed and predicting no change gives 1.03", "least_change_taken_as_resolved": "0.65 eV"}}, "failed": {"barrier for electrons": "an error in a change of 1.63 eV, against a bar of 0.50 and 1.60 for predicting no change"}}, "known_limit": "Against 12 measured cases on GaN and SiC, ten of this method's conduction edges were within about 0.8 eV, as often high as low. MgO's was about 3 eV too low, and that of an oxide of Al and Ti 1.5 eV too high. So a change in the barrier for electrons between insulators was no better than predicting none. Where our DFT code holds a lanthanide's 4f shell in the core, it uses pslibrary's PAW files with an added f projector. That projector was set by agreement with VASP, so a repeat in VASP isn't wholly independent.", "caveats": ["The learned potential treated Sm as Y. DFT has Sm with its 4f shell in the core, so the edges leave out any 4f levels.", "By our own rule, a cell is partly crystallised if its cations' strongest Bragg peak is over half a perfect crystal's. Glassy ones have 0.15 to 0.4 of it, and some lie between.", "The hybrid's gaps of these glasses can miss those of real films by about 2 eV either way. Silica's is 9.9 eV against a measured 8.9 (Afanas'ev and Stesmans, 2000), and MgO's barriers on GaN are 2.3 eV for holes and 0.1 for electrons, against a measured 1.2 and 2.8 (Supardan and colleagues, 2019)."], "quench_ps": 13.8, "partly_crystallised": false, "density_g_cm3": 6.015, "optical_permittivity_zz": 4.288, "gap_ev": {"r2scan": 4.409, "hse06": 5.465, "dielectric_dependent_pbe0": 6.069, "dielectric_dependent_pbe0_with_vibrations": 5.605}, "cations": {"Sm": {"anions_around": 6.786, "median_bond_angstrom": 2.376}, "Zr": {"anions_around": 6.429, "median_bond_angstrom": 2.122}}, "largest_force_left_ev_angstrom": 0.039, "structure_from_learned_potential": {"lattice_angstrom": [[11.05, 0.0, 0.0], [0.0, 11.05, 0.0], [0.0, 0.0, 11.05]], "sites_fractional": [["O", 0.8918, 0.6869, 0.9627], ["Sm", 0.9654, 0.6902, 0.5384], ["Sm", 0.0928, 0.0005, 0.0548], ["O", 0.381, 0.6723, 0.6393], ["Zr", 0.407, 0.5044, 0.5178], ["Zr", 0.8472, 0.1083, 0.9085], ["O", 0.4525, 0.1876, 0.8747], ["O", 0.7297, 0.2247, 0.0078], ["Zr", 0.0249, 0.2206, 0.364], ["O", 0.7476, 0.5091, 0.9592], ["O", 0.9067, 0.8474, 0.6956], ["O", 0.979, 0.1633, 0.0116], ["O", 0.4078, 0.0878, 0.4209], ["O", 0.109, 0.6752, 0.8749], ["Zr", 0.7044, 0.5717, 0.6315], ["Zr", 0.3777, 0.2595, 0.3481], ["O", 0.4537, 0.9708, 0.0841], ["O", 0.0021, 0.8455, 0.1636], ["O", 0.3875, 0.6703, 0.3964], ["Sm", 0.6103, 0.0278, 0.4473], ["O", 0.1183, 0.9848, 0.6752], ["Zr", 0.5065, 0.865, 0.6747], ["O", 0.8717, 0.6086, 0.7065], ["O", 0.67, 0.0866, 0.2553], ["O", 0.7668, 0.4122, 0.542], ["O", 0.022, 0.4715, 0.01], ["O", 0.211, 0.2339, 0.4429], ["O", 0.3354, 0.9053, 0.6036], ["O", 0.2848, 0.1737, 0.669], ["Zr", 0.0592, 0.8991, 0.3236], ["O", 0.2336, 0.1475, 0.9816], ["Zr", 0.834, 0.4848, 0.3659], ["O", 0.5246, 0.4101, 0.9884], ["Zr", 0.7897, 0.8099, 0.8677], ["O", 0.2391, 0.9167, 0.3947], ["O", 0.7307, 0.9699, 0.9418], ["O", 0.9562, 0.9321, 0.9106], ["Zr", 0.6717, 0.3563, 0.89], ["Sm", 0.5946, 0.7203, 0.3733], ["O", 0.9171, 0.5868, 0.2137], ["O", 0.2379, 0.8827, 0.1581], ["Zr", 0.2442, 0.5924, 0.7538], ["Sm", 0.6949, 0.269, 0.1986], ["O", 0.2023, 0.9052, 0.91], ["Zr", 0.9452, 0.5157, 0.8538], ["Zr", 0.2392, 0.055, 0.5316], ["O", 0.1163, 0.7174, 0.3908], ["Sm", 0.166, 0.3417, 0.6202], ["O", 0.4797, 0.6684, 0.0943], ["O", 0.8606, 0.3577, 0.8028], ["Zr", 0.7646, 0.6253, 0.1162], ["Zr", 0.2705, 0.7551, 0.5034], ["O", 0.6137, 0.8464, 0.5222], ["O", 0.6496, 0.7335, 0.7504], ["O", 0.2168, 0.5319, 0.5222], ["O", 0.5202, 0.8967, 0.3043], ["Zr", 0.9331, 0.0004, 0.5886], ["Sm", 0.4034, 0.5036, 0.1532], ["O", 0.6934, 0.4937, 0.2354], ["Zr", 0.3961, 0.2331, 0.0404], ["O", 0.6715, 0.2374, 0.7421], ["O", 0.2915, 0.3744, 0.0526], ["Zr", 0.8228, 0.2641, 0.6352], ["O", 0.3345, 0.443, 0.3422], ["Sm", 0.6401, 0.9238, 0.1303], ["O", 0.9977, 0.5069, 0.4389], ["Zr", 0.3651, 0.9769, 0.2504], ["Sm", 0.4811, 0.2478, 0.6831], ["O", 0.9002, 0.1146, 0.7375], ["Sm", 0.0583, 0.6654, 0.084], ["Sm", 0.3171, 0.0463, 0.8256], ["Sm", 0.3564, 0.8046, 0.0092], ["O", 0.6043, 0.4753, 0.7516], ["O", 0.2134, 0.5891, 0.1796], ["O", 0.3455, 0.4283, 0.6842], ["O", 0.7165, 0.7629, 0.223], ["Sm", 0.1074, 0.3095, 0.0676], ["O", 0.1008, 0.4639, 0.7581], ["O", 0.9919, 0.2663, 0.5507], ["Zr", 0.1564, 0.5253, 0.3409], ["O", 0.0617, 0.0541, 0.464], ["O", 0.5713, 0.5724, 0.508], ["O", 0.5284, 0.0429, 0.646], ["O", 0.1421, 0.7281, 0.6497], ["Sm", 0.5492, 0.6117, 0.9005], ["O", 0.9298, 0.868, 0.4501], ["O", 0.103, 0.3555, 0.2633], ["O", 0.7908, 0.1044, 0.5268], ["O", 0.4416, 0.8822, 0.8433], ["O", 0.0536, 0.0821, 0.2425], ["O", 0.7856, 0.6386, 0.4633], ["O", 0.3513, 0.6309, 0.89], ["Zr", 0.0764, 0.8434, 0.7924], ["O", 0.8593, 0.3008, 0.3157], ["O", 0.4753, 0.3236, 0.495], ["O", 0.4939, 0.3038, 0.2047], ["O", 0.3213, 0.1501, 0.2043], ["O", 0.672, 0.7488, 0.9915]]}, "structure_after_r2scan": {"lattice_angstrom": [[11.325, 0.214, 0.095], [0.214, 11.09, 0.025], [0.095, 0.025, 11.057]], "sites_fractional": [["O", 0.9381, 0.7089, 0.8949], ["Sm", 0.9619, 0.6938, 0.5305], ["Sm", 0.0786, 0.0091, 0.0533], ["O", 0.3711, 0.6603, 0.6585], ["Zr", 0.4017, 0.5001, 0.5238], ["Zr", 0.8432, 0.1144, 0.8981], ["O", 0.4519, 0.1817, 0.8892], ["O", 0.7283, 0.2349, 0.9992], ["Zr", 0.0318, 0.2316, 0.3648], ["O", 0.799, 0.5167, 0.9539], ["O", 0.9057, 0.8496, 0.689], ["O", 0.9683, 0.1754, 0.0013], ["O", 0.4125, 0.0858, 0.4219], ["O", 0.1611, 0.6923, 0.9055], ["Zr", 0.7062, 0.5726, 0.6204], ["Zr", 0.372, 0.2607, 0.352], ["O", 0.4311, 0.9973, 0.0822], ["O", 0.0012, 0.8493, 0.1727], ["O", 0.3718, 0.668, 0.4152], ["Sm", 0.6134, 0.0249, 0.435], ["O", 0.113, 0.9668, 0.6662], ["Zr", 0.5125, 0.8632, 0.6726], ["O", 0.8722, 0.5931, 0.6871], ["O", 0.6721, 0.0728, 0.2413], ["O", 0.7626, 0.413, 0.533], ["O", 0.0338, 0.4777, 0.996], ["O", 0.2143, 0.2313, 0.451], ["O", 0.3384, 0.9041, 0.6194], ["O", 0.2858, 0.1626, 0.6796], ["Zr", 0.071, 0.9073, 0.3234], ["O", 0.2274, 0.141, 0.9876], ["Zr", 0.8296, 0.4876, 0.3555], ["O", 0.592, 0.4706, 0.0184], ["Zr", 0.7951, 0.8211, 0.8485], ["O", 0.2441, 0.9179, 0.4091], ["O", 0.7247, 0.9762, 0.9222], ["O", 0.9483, 0.9445, 0.9055], ["Zr", 0.7012, 0.3814, 0.8878], ["Sm", 0.5769, 0.7062, 0.3627], ["O", 0.8742, 0.5664, 0.188], ["O", 0.2257, 0.8926, 0.1782], ["Zr", 0.2554, 0.5804, 0.7798], ["Sm", 0.695, 0.2617, 0.1956], ["O", 0.1929, 0.9117, 0.9089], ["Zr", 0.9473, 0.5152, 0.8402], ["Zr", 0.2365, 0.0533, 0.541], ["O", 0.1259, 0.7253, 0.4017], ["Sm", 0.1667, 0.3369, 0.6294], ["O", 0.4863, 0.6886, 0.1025], ["O", 0.8686, 0.3583, 0.7918], ["Zr", 0.7145, 0.5986, 0.1118], ["Zr", 0.263, 0.7576, 0.5275], ["O", 0.5965, 0.8422, 0.5127], ["O", 0.6607, 0.7458, 0.7334], ["O", 0.2127, 0.5148, 0.5217], ["O", 0.5125, 0.895, 0.2934], ["Zr", 0.9403, 0.0009, 0.5864], ["Sm", 0.4134, 0.495, 0.1319], ["O", 0.6643, 0.4948, 0.2624], ["Zr", 0.3859, 0.1952, 0.057], ["O", 0.6812, 0.2474, 0.7487], ["O", 0.3024, 0.3578, 0.0513], ["Zr", 0.8219, 0.2641, 0.6255], ["O", 0.3432, 0.4465, 0.3349], ["Sm", 0.6224, 0.9097, 0.11], ["O", 0.9952, 0.5289, 0.4024], ["Zr", 0.3578, 0.9784, 0.2596], ["Sm", 0.4862, 0.2479, 0.6986], ["O", 0.9061, 0.1208, 0.7288], ["Sm", 0.026, 0.6593, 0.0884], ["Sm", 0.3315, 0.028, 0.8345], ["Sm", 0.3112, 0.7711, 0.0266], ["O", 0.615, 0.4891, 0.7609], ["O", 0.2093, 0.608, 0.1733], ["O", 0.3496, 0.4216, 0.6931], ["O", 0.7024, 0.75, 0.2114], ["Sm", 0.111, 0.3118, 0.0678], ["O", 0.1128, 0.4723, 0.7671], ["O", 0.9892, 0.2834, 0.5446], ["Zr", 0.1699, 0.5358, 0.3402], ["O", 0.0656, 0.064, 0.4665], ["O", 0.5596, 0.5697, 0.5207], ["O", 0.531, 0.0359, 0.6663], ["O", 0.1365, 0.7143, 0.6652], ["Sm", 0.5421, 0.6466, 0.8832], ["O", 0.9351, 0.8791, 0.4435], ["O", 0.116, 0.3637, 0.2686], ["O", 0.7914, 0.1089, 0.5253], ["O", 0.4433, 0.8377, 0.8526], ["O", 0.0482, 0.092, 0.2455], ["O", 0.7761, 0.6412, 0.4576], ["O", 0.3613, 0.5792, 0.9239], ["Zr", 0.0727, 0.8308, 0.8039], ["O", 0.8659, 0.3065, 0.3088], ["O", 0.4667, 0.3194, 0.4983], ["O", 0.4888, 0.2832, 0.1976], ["O", 0.2988, 0.1507, 0.2242], ["O", 0.6961, 0.7401, 0.9771]]}, "run_times": ["r²SCAN and HSE06 on the channel's crystal in our DFT code (8 atoms): 8 s on 16 vCPUs (Intel Xeon).", "melt, quench and vibrations of the glass with PET-MAD, 6 runs (98 atoms): 1,006 to 2,335 s each on 4 vCPUs (AMD EPYC, Intel Xeon).", "r²SCAN relaxation of the glass in our DFT code, 6 runs (98 atoms): 217 to 814 s each on 16 vCPUs (Intel Xeon).", "levels of the glass in our DFT code, once with HSE06 and twice with dielectric-dependent PBE0, 6 runs (98 atoms): 356 to 635 s each on 16 vCPUs (Intel Xeon).", "melt and quench of the insulator on the channel with PET-MAD, 10 runs (278 atoms): 809 to 1,934 s each on 16 vCPUs (AMD EPYC, Intel Xeon).", "r²SCAN relaxation of the stack in our DFT code, 10 runs (374 atoms): 261 to 964 s each on 16 vCPUs (Intel Xeon)."]}